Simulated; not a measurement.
{"formula": "KClO4", "space_group": "Pnma", "property": "relaxed structure and ground state", "method": {"name": "r²SCAN+rVV10", "program": "dft", "in_general": "The crystal is relaxed with density functional theory in a plane-wave PAW code, using r²SCAN+rVV10, with spin. That is r²SCAN, a meta-GGA functional, with the nonlocal rVV10 term for dispersion forces. DFT starts from a learned potential's guess (PET-MAD or PET-OMat) where that lies near the starting structure, and from the starting structure too where the guess goes far. A few collinear magnetic orders are tried wherever a moment survives, and the relaxation keeps the starting symmetry unless such an order lowers it. All this is at 0 K, for perfectly ordered crystals, without zero-point energy, spin–orbit coupling or a Hubbard U."}, "structure": {"cell": {"a": 8.676, "b": 5.55, "c": 7.136}, "sites": [["K", "4c", 0.18, 0.25, 0.1606], ["Cl", "4c", 0.0714, 0.25, 0.6883], ["O", "4c", 0.1993, 0.25, 0.5579], ["O", "4c", 0.4268, 0.25, 0.9109], ["O", "8d", 0.0813, 0.0375, 0.8068]], "relaxed_in": "r²SCAN+rVV10", "starting_structure": "a measured one from the Crystallography Open Database", "before_relaxation": {"space_group": "Pnma", "cell": {"a": 8.768, "b": 5.624, "c": 7.204}, "sites": [["K", "4c", 0.1804, 0.25, 0.1614], ["Cl", "4c", 0.0695, 0.25, 0.6884], ["O", "4c", 0.194, 0.25, 0.5571], ["O", "4c", 0.4254, 0.25, 0.9061], ["O", "8d", 0.0809, 0.0406, 0.8056]]}}, "values": {"volume_Å3_per_atom": 14.32, "density_g_per_cm3": 2.68, "formation_energy_eV_per_atom": -0.803, "cohesive_energy_eV_per_atom": 3.07, "band_gap_eV": 6.8, "least_direct_gap_eV": 6.83, "magnetic_order": "none"}, "measured": ["Measured at 120 K: a = 8.768 Å, b = 5.624 Å and c = 7.204 Å (Marabello et al., Acta Crystallographica A, 2004; COD 9011079). The relaxed volume is 3.3% smaller. In the measured cell, the relaxed fractional coordinates put every atom within 0.05 Å of its measured place."], "notes_on_the_results": {"notes": ["Relaxed KClO₄: space group Pnma, 24 atoms in the primitive cell, 14.32 Å³ per atom, 2.68 g/cm³", "Neighbours: K has 10 O at 2.78 to 3.06 Å [2 more O at 3.43 Å]. Cl has 4 O (1 at 1.44 and 3 at 1.45 Å). O1 has 1 Cl at 1.45 Å and 3 K (1 at 2.84 and 2 at 3.06 Å). O2 has 1 Cl at 1.44 Å and 1 K at 2.79 Å. O3 has 1 Cl at 1.45 Å and 3 K (1 at 2.78, 1 at 2.81 and 1 at 2.92 Å).", "Formation energy: −0.803 eV per atom, from bcc K (space group Im-3m), Cl₂ molecules and O₂ molecules.", "Magnetism: no moments survive from a start with parallel spins.", "Band gap (r²SCAN+rVV10): 6.80 eV, indirect, from a point near k = (0, 0, 0.3) to Γ. At their nearest, the two edges' k-points lie 0.26 Å⁻¹ apart. The least direct gap is 6.83 eV, at Γ. Here k is in the reciprocal axes of the conventional cell."]}, "run_times": {"this_calculation": ["r²SCAN+rVV10 single point (24 atoms, 24 k-points, spin-polarised): 81 s on 4 vCPUs (Intel Xeon).", "r²SCAN+rVV10 single point (24 atoms, 120 k-points): 6 s on 16 vCPUs (AMD EPYC).", "r²SCAN+rVV10 relaxation (24 atoms, 24 k-points, 8 steps): 13 s on 16 vCPUs (Intel Xeon).", "r²SCAN+rVV10 single point with band energies, 2 runs (24 atoms, 36 k-points): 5 s (bands at 17 k-points) and 8 s (bands at 56 k-points) on 16 vCPUs (AMD EPYC).", "Together these used 14 vCPU-minutes."]}}